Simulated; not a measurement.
{"formula": "Ir2Al3", "space_group": "P-3m1", "property": "optical response and colour of a metal", "method": {"name": "r²SCAN", "program": "dft", "known_error": "In our tests on 21 metals, its reflectance near 633 nm missed the measured one by 4 percentage points in the median, but by 19 to 28 in copper, TiN and AuAl₂, and in an earlier test by 38 in VN."}, "notes": ["The spectrum is that of independent particles, without local fields or spin–orbit coupling. The free electrons' damping isn't calculated, but taken as 0.1 eV. The transitions between bands are smeared by 0.1 eV, and their lifetimes, which would smooth peaks and dips, are left out.", "A reflectance is a flat surface's at normal incidence, and the colour is that of its mirror reflection in daylight. They and ε are means over polarisations. The film is free-standing and has that mean ε, and the sunlight is AM1.5G. The sphere is far smaller than the wavelength, and a value for a range is a mean over photon energy.", "The lowest plasmon is taken as the first energy at which ε₁ rises through zero with an ε₂ under 2, or under 5 if that zero is sharp. The strongest peak of energy loss can lie far higher. Over 8 eV ε₁ often grazes zero, so the plasmon can be many eV wide, and another zero could have counted. Its energy hasn't been tested against measurement."], "values": {"unscreened_plasma_energy_of_free_electrons_eV": 5.93, "least_unscreened_plasma_energy_over_polarisations_eV": 4.97, "polarisation_of_plasmon_and_onset": "across c", "lowest_plasmon_eV": 20.59, "interband_onset_eV": null, "reflectance_percent": {"450 nm": 41, "550 nm": 58, "633 nm": 61, "650 nm": 61}, "permittivity_at_633_nm": {"ε1": -7.2, "ε2": 15}, "interband_ε2": {"0.5 eV": 30, "0.75 eV": 20, "1 eV": 16, "1.25 eV": 27, "1.5 eV": 19, "2 eV": 14, "3 eV": 8.0, "5 eV": 6.8}, "plasmonic_quality_−ε1/ε2_at_633_nm": 0.48, "colour_CIELAB": {"L*": 80, "a*": -2, "b*": 15, "C*": 15}, "sunlight_absorbed_by_an_opaque_piece_percent": 38, "daylight_through_a_10_nm_film_percent": 35, "width_of_hyperbolic_range_eV": 0.0, "absorption_of_a_small_sphere_in_water_um2_per_um3": {"400 to 700 nm": 26, "700 to 1350 nm": 6.0}, "mean_interband_ε2_from_800_to_2500_nm": 22}, "structure": {"cell": {"a": 4.18, "c": 5.119}, "sites": [["Ir", "2d", "1/3", "2/3", 0.1561], ["Al", "1a", 0, 0, 0], ["Al", "2d", "1/3", "2/3", 0.6416]], "relaxed_in": "r²SCAN", "starting_structure": "a calculated one from the Alexandria database"}, "ground_state": {"method": "r²SCAN", "program": "dft", "energy_above_hull_meV_per_atom": 93, "magnetic_order": "none"}, "notes_on_the_results": {"notes": ["The free electrons' plasma energy is 5.93 eV (6.4 across c and 5.0 along c). The plasmon is given for light polarised across c, where the crystal conducts best. That polarisation's ε₁ first rises through zero at 3.57 eV, but with an ε₂ of 5.3 that is too damped to count as a plasmon. The lowest zero that is sharp, or has little loss, is the plasmon at 20.59 eV.", "Up to 8 eV, the mean ε₂ of the transitions between bands has a local peak of 28 at 1.2 eV. For light polarised across c, the ε₂ of the transitions between bands is already over 1 at 0.3 eV, the lowest energy that is looked at, so no onset is given. A clear window, in which it stays under 1 just above the plasmon, is looked for only where the plasmon lies under 5 eV.", "At 633 nm, depending on the polarisation, it reflects 63% across c and 57% along c, a contrast of 5 points by the unrounded values.", "Between 0.5 and 5 eV, a small sphere of it in water absorbs with its most prominent peak at 3.36 eV, where its cross-section for each volume is 46 μm² per μm³ and ε is −0.92 + 6.1i for the polarisation that absorbs most. The sphere's plasmon needs ε₁ near −3.5 and a small ε₂.", "From 7.53 eV to 8 eV, the highest that is looked at, ε₁ is negative for one polarisation and positive for another, and that is the widest of several such stretches. But to count as hyperbolic it has to be larger in size than ε₂ in both, and no such range is 0.05 eV wide. Within that stretch it comes nearest at 7.75 eV, where ε is 1.0 + 7.5i across c and −1.1 + 7.9i along c."]}, "run_times": {"this_property": ["r²SCAN single point with independent-particle optics (5 atoms, 972 k-points, 58 bands, k·p interpolation between the k-points): 38 s on 4 vCPUs (Intel Xeon)."]}}